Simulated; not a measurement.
{"formula": "Tl2UF8", "space_group": "I4/mmm", "property": "elastic stiffness", "method": {"name": "r²SCAN, from the stresses under strains of about 1% with the atoms relaxed, at 0 K", "program": "dft", "known_error": "In our tests of r²SCAN on semiconductors and insulators without moments, the bulk modulus was typically 6% from the measured one (167 crystals), and the shear modulus 4%, mostly too high (57)."}, "notes": ["The constants are the independent ones, in Voigt's notation, with x along a and y in the plane of a and b.", "The values leave out spin–orbit coupling.", "The remaining notes are on the crystal's structure and ground state.", "In our tests against measurement, r²SCAN bound uranium's fluorides and chlorides too strongly, by 0.06 to 0.24 eV per atom, and most at its highest valences.", "Where empty 5f levels set the gap, that in r²SCAN can be far narrower than a hybrid functional's, and we haven't tested it against measurement.", "With spin–orbit coupling a gap in r²SCAN is usually too narrow, so it needn't be nearer the real one than the gap without."], "caution": "Some of these results are doubtful; see the notes after them.", "values": {"bulk_modulus_GPa": null, "shear_modulus_GPa": null, "young_modulus_GPa": null, "poisson_ratio": null, "elastically_stable": null, "elastic_constants_GPa": {"C11": 17.0, "C12": 16.5, "C13": 19.7, "C33": 37.1, "C44": 6.2, "C66": 4.2}, "density_g_per_cm3": 5.64}, "structure": {"cell": {"a": 6.509, "c": 11.094}, "sites": [["Tl", "4d", 0, 0.5, 0.25], ["U", "2a", 0, 0, 0], ["F", "16m", 0.1885, 0.1885, 0.111]], "relaxed_in": "r²SCAN", "starting_structure": "a calculated one, made by putting other elements into a structure from the Materials Project or the Crystallography Open Database and relaxing it with the learned potential PET-OMat"}, "ground_state": {"method": "r²SCAN", "program": "dft", "energy_above_hull_meV_per_atom": 50, "magnetic_order": "none"}, "notes_on_the_results": {"notes": ["Hill's mean would give a bulk modulus of 18.2 GPa and a shear modulus of 2.6 GPa. Those may be far off, and don't count as results, since a strain in the proportions ε₁ = 1, ε₂ = −1 costs too little to tell whether the crystal is mechanically stable."]}, "run_times": {"this_property": ["r²SCAN relaxation in a fixed cell for the elastic constants, 2 runs (11 atoms, 75 k-points, 5 steps): 12 to 14 s each on 16 vCPUs (Intel Xeon).", "r²SCAN relaxation in a fixed cell for the elastic constants, 3 runs (11 atoms, 75 k-points): from 16 s (1 step) to 32 s (4 steps) on 4 vCPUs (Intel Xeon), summing to 76 s.", "Together these used 12 vCPU-minutes."]}}